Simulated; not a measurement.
{"formula": "InGeTe2", "space_group": "R-3m", "property": "surface energy and work function", "of": {"face": "(1 0 -1 4)", "termination": "InGeTe2, with InGeTe2 at 3.03 Å beneath it as cut"}, "method": {"name": "r²SCAN+rVV10 on a slab", "program": "dft", "known_error": "In our r²SCAN tests, work functions were 0.2 eV too low on average and up to 0.7 (37 faces of 16 crystals), and five elements' mean surface energies within 21% of measurement; compounds' are untested."}, "notes": ["The surface stress is rough: in our test on one face of a metal, it went from 0.8 to 1.9 N/m with the mesh and the thickness.", "The cut breaks 5.4 Ge–Te (2.98 Å) and 5.4 In–Te (3.08 Å) bonds per nm², for the two new faces together.", "The slab is bare and stoichiometric. A learned potential (PET-OMat) chose its cut and starting positions, from which r²SCAN+rVV10 relaxed it. A reconstruction may have been missed, and no other thickness was tried.", "The values leave out spin–orbit coupling."], "caution": "Some of these results are doubtful; see the notes after them.", "values": {"surface_energy_J_per_m2": 0.37, "work_function_eV": 4.45, "tensile_surface_stress_averaged_over_directions_N_per_m": 0.8, "outer_atoms_move_out_from_slab_middle_A": {"Te": 0.12, "Ge": -0.17, "In": -0.12}}, "structure": {"cell": {"a": 4.283, "c": 21.024}, "sites": [["In", "3a", 0, 0, 0], ["Ge", "3b", 0, 0, 0.5], ["Te", "6c", 0, 0, 0.2459]], "relaxed_in": "r²SCAN+rVV10", "starting_structure": "a calculated one from the Materials Project", "slab": {"atoms": 20, "thickness_A": 15.2, "surface_cell": {"a": 4.28, "b": 8.58, "gamma": 90.0}}}, "ground_state": {"method": "r²SCAN+rVV10", "program": "dft", "energy_above_hull_meV_per_atom": 91, "magnetic_order": "none"}, "notes_on_the_results": {"notes": ["The atoms of so soft a crystal can stay where the learned potential left them, with forces under the limit, so the outer atoms' moves are unsure."]}, "run_times": {"this_property": ["The learned potential PET-OMat, first guess at the structure, which DFT may not use (4 atoms): 8 s on 4 vCPUs (AMD EPYC).", "The learned potential PET-OMat, screening and relaxations of candidate slabs, 3 runs (at most 112 atoms): from 28 s (1 face) to 3.0 min (13 faces) on 16 vCPUs (AMD EPYC), summing to 4.1 min.", "r²SCAN+rVV10 relaxation in a fixed cell (20 atoms, 45 k-points, cell with vacuum, 5 steps): 3.4 min on 4 vCPUs (Intel Xeon Platinum 8488C).", "r²SCAN+rVV10 relaxation in a fixed cell, 3 runs (16 atoms, 45 k-points, cell with vacuum): from 15 s (5 steps) to 55 s (6 steps) on 16 vCPUs, summing to 2.0 min.", "r²SCAN+rVV10 single point (20 atoms, 91 k-points, cell with vacuum): 3 s on one H100 GPU.", "r²SCAN+rVV10 single point, 4 runs: from 14 s to 35 s (both of those: 16 atoms, 104 k-points, cell with vacuum) on 16 vCPUs (AMD EPYC), summing to 85 s.", "r²SCAN+rVV10 single point (4 atoms, 1,872 k-points): 43 s on 4 vCPUs (Intel Xeon).", "r²SCAN+rVV10 single point, 3 runs: from 52 s (8 atoms, 936 k-points) to 2.6 min (32 atoms, 52 k-points, cell with vacuum) on 4 vCPUs, summing to 4.4 min.", "r²SCAN+rVV10 single point, 2 runs: 37 s (8 atoms, 1,008 k-points) and 46 s (32 atoms, 56 k-points, cell with vacuum) on 16 vCPUs (AMD EPYC).", "r²SCAN+rVV10 single point with band energies (16 atoms, 104 k-points, bands at 26 k-points, cell with vacuum): 18 s on 16 vCPUs (AMD EPYC).", "r²SCAN+rVV10 relaxation in a fixed cell, 2 runs (32 atoms, cell with vacuum): 36 s (25 k-points, 5 steps) and 61 s (27 k-points, 6 steps) on 16 vCPUs (AMD EPYC).", "Together these used 3.5 vCPU-hours and 3 s of an H100.", "These runs were for 6 cuts of its faces together."]}}